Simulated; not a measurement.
{"formula": "P2S7", "space_group": "P2_1/c", "property": "doping limits", "method": {"name": "r²SCAN+rVV10 supercells of the charged native defects, at one k-point, corrected for their size, and set against HSE06's band edges", "program": "VASP 6.6.1, with our DFT code for the band edges and the permittivity, and pydefect 0.10.1 for the correction", "known_error": "Where two crystals' limits differed by 0.75 eV or more, the one with the lower value had reached the higher measured carrier density in 26 of 26 p-type pairs, mostly against three oxides, and 36 of 47 n-type ones, and in wide gaps the limits can be too hopeful by 0.7 eV or more."}, "notes": ["A limit is the Fermi level at which the first of these native defects costs nothing, and says nothing of whether a dopant dissolves or is shallow.", "The remaining notes are on the crystal's structure and ground state.", "The gap in r²SCAN+rVV10 is typically 20 to 30% too narrow, by our tests."], "caution": "Some of these results are doubtful; see the notes after them.", "structure": {"cell": {"a": 6.506, "b": 10.755, "c": 12.64, "beta": 93.64}, "sites": [["P", "4e", 0.02, 0.1824, 0.1005], ["P", "4e", 0.3432, 0.7059, 0.8197], ["S", "4e", 0.0325, 0.6461, 0.8224], ["S", "4e", 0.0766, 0.2204, 0.9414], ["S", "4e", 0.1533, 0.6571, 0.1058], ["S", "4e", 0.2336, 0.0708, 0.1548], ["S", "4e", 0.2875, 0.6205, 0.3942], ["S", "4e", 0.404, 0.7404, 0.6605], ["S", "4e", 0.4476, 0.0969, 0.6187]], "relaxed_in": "r²SCAN+rVV10", "starting_structure": "a calculated one from the Materials Project"}, "values": {"host_band_gap_eV": 2.96, "p_type_limit_above_valence_band_eV": null, "n_type_limit_below_conduction_band_eV": null, "growth_for_these_limits": "the best for each doping"}, "ground_state": {"method": "r²SCAN+rVV10", "program": "our DFT code", "energy_above_hull_meV_per_atom": 0, "magnetic_order": "none"}, "notes_on_the_results": {"notes": ["The limits are from vacancies of P and S; interstitial P and S; the antisites P on S and S on P. Of the sites of S, only three were calculated. Net charges are in brackets, with any spin. The elements' usual charges are no guide here, so each is taken with its electrons paired at growing charges of both signs, up to one that is too great for it, and beyond 4 only as far as its ions' full charges lead. Unpaired electrons are tried where one of those states has a level for them. A listed state needn't be the defect's stable one anywhere in the gap, and at a high charge may include carriers that the host traps beside it. A defect that rebuilds its bonds in a way that wasn't calculated may cost less, which would make a limit too hopeful. The supercell has 72 atoms, and its images lie 12.6 Å apart. There, at one mean-value k-point, away from Γ, VASP relaxed 154 defect structures with PBEsol, and then, with r²SCAN+rVV10, each defect's best at each charge that it held. A relaxation stops, often at its first step in the second functional, once it is predicted to gain under 4 meV more in the first or 8 meV in the second, and that gain is counted. One that runs out of steps may have up to 50 meV left. The size correction (after Kumagai and Oba) uses a static permittivity of 4.6 to 6.9 by axis.", "Aligned by the mean electrostatic potential, HSE06's valence-band top lies 0.37 eV below r²SCAN+rVV10's, and its conduction-band bottom 0.34 eV above r²SCAN+rVV10's, whose gap is 2.26 eV with the supercell's settings. HSE06 can make a gap this wide too narrow, and both limits too hopeful. In our tests the limits were up to 0.7 eV too hopeful in main-group oxides and nitrides, and the gaps fell shortest in salts, while those of titanates and a tantalate were about right. The chemical potentials are bounded by the crystal's competing phases, calculated in our DFT code with r²SCAN+rVV10 at 0 K. Any lower form of its own formula is ignored.", "p-type limit: not settled, since the whole cell rearranged around interstitial S (4+), which might pin first. The structures that did settle put it at 0.15 eV or more, counted from the valence-band top into the gap. With the Fermi level at that value, interstitial S (2+) costs nothing. This is with chemical potentials, counted from the elements at 0 K, of −0.62 eV for P and −0.04 eV for S, in equilibrium with solid P₄S₁₀ from the Materials Project.", "In that growth, with the Fermi level at the valence-band top, the formation energies, in the order in which the donors would pin it, are −0.30 eV for interstitial S (2+), 0.17 eV for the P vacancy (+), 0.34 eV for interstitial S (+, spin 1/2), 1.05 eV for interstitial P (3+), 0.78 eV for interstitial P (2+, spin 1/2), 0.48 eV for the S vacancy (+, spin 1/2), 1.34 eV for S on P (2+, spin 1/2), 0.79 eV for S on P (+), 0.81 eV for interstitial P (+), 3.01 eV for S on P (3+) and 1.14 eV for P on S (+). Where a defect costs more at a greater charge, by these energies it never takes that charge with the Fermi level in the gap. For interstitial P (5+), a lower form of P on S (+), P on S (3+), P on S (5+) and P on S (7+) there is only a rough estimate from PBEsol, by which each would pin the Fermi level later. Interstitial S (2+) has 2 S at 2.06 to 2.09 Å.", "n-type limit: not settled, since the whole cell rearranged around one form of the P vacancy (5−), one form of interstitial S (4−), S on P (5−) and S on P (7−), which might pin first. The structures that did settle put it at 0.01 eV or more, counted from the conduction-band bottom into the gap. With the Fermi level at that value, the P vacancy (−) and the S vacancy (2−) cost nothing. This is with chemical potentials, counted from the elements at 0 K, of −0.63 eV for P and −0.04 eV for S.", "In that growth, with the Fermi level at the conduction-band bottom, the formation energies, in the order in which the acceptors would pin it, are −0.01 eV for the P vacancy (−), −0.02 eV for the S vacancy (2−), 0.21 eV for S on P (3−), 0.32 eV for S on P (2−, spin 1/2), 0.39 eV for interstitial S (2−), 0.95 eV for interstitial S (4−), 0.96 eV for the P vacancy (3−), 1.47 eV for the P vacancy (4−, spin 1/2), 0.37 eV for the S vacancy (−, spin 1/2), 0.40 eV for P on S (−), 0.41 eV for S on P (−), 0.87 eV for the P vacancy (2−, spin 1/2), 1.51 eV for interstitial S (3−, spin 1/2), 1.57 eV for interstitial P (3−), 2.72 eV for the P vacancy (5−), 2.13 eV for interstitial P (2−, spin 1/2), 1.50 eV for interstitial S (−, spin 1/2) and 1.50 eV for interstitial P (−). Where a defect costs more at a greater charge, by these energies it never takes that charge with the Fermi level in the gap. For a lower form of interstitial P (−) there is only a rough estimate from PBEsol, by which it would pin the Fermi level later. Around the P vacancy (−), one S atom nearby moves 1.6 Å, into the empty site, and then has 2 S at 1.99 to 2.14 Å.", "The P vacancy (3+), the P vacancy (2+) and the S vacancy (2+) are left out, since each doesn't hold that charge here, and takes electrons from the valence band or from distant atoms. The S vacancy (4−), the S vacancy (3−), P on S (3−) and P on S (2−) are left out, since each doesn't hold that charge here, and gives electrons to the conduction band or to distant atoms. Whether a defect holds a charge was tested only in PBEsol or r²SCAN, so a state that is left out might be held with the Fermi level between r²SCAN's band edge and HSE06's. A hole or an electron in a wide orbital that is made of a band's own states is taken to move with that band's edge from r²SCAN to HSE06. The formation energies above include that change, which is 0.73 eV for S on P (3+)."]}, "run_times": {"this_property": ["Our DFT code, r²SCAN single point (36 atoms, 12 k-points): 14 s on 4 vCPUs (AMD EPYC).", "Our DFT code, r²SCAN single point (36 atoms, 54 k-points): 11 s on 16 vCPUs (AMD EPYC).", "Our DFT code, r²SCAN single point with band energies, 3 runs (36 atoms, 12 k-points): from 10 s (bands at 9 k-points) to 25 s (bands at 61 k-points) on 16 vCPUs (AMD EPYC), summing to 51 s.", "Our DFT code, HSE06 single point with band energies (36 atoms, 8 k-points, bands at 2 k-points): 2.9 min on 32 vCPUs (AMD EPYC).", "Our DFT code, r²SCAN single point with band energies (36 atoms, 24 k-points, bands at 4 k-points): 12 s on 16 vCPUs (AMD EPYC).", "Our DFT code, r²SCAN DFPT Γ-point phonons, permittivity and Born charges with their ground state (36 atoms, 24 k-points, further k-points of its own for the field's response): 3.0 min on 16 vCPUs (AMD EPYC).", "pydefect, finite-size charge corrections, 184 runs: 2 to 3 s each on 4 vCPUs, summing to 8.4 min.", "Our DFT code, r²SCAN DFPT permittivity and Born charges with their ground state (36 atoms, 24 k-points, further k-points of its own for the field's response): 60 s on 16 vCPUs (AMD EPYC).", "Our DFT code, RPA@r²SCAN dielectric matrix at one q-point with its ground state (36 atoms, 2 k-points, 3,682 empty bands, 100 eV screening cutoff): 8.2 min on 16 vCPUs (AMD EPYC).", "Our DFT code, DD-RSH-CAM single point (36 atoms, 8 k-points): 2.5 min on 32 vCPUs (AMD EPYC).", "Our DFT code, DD-RSH-CAM's screened stand-in single point with band energies (36 atoms, 8 k-points, bands at 2 k-points): 4.7 min on 32 vCPUs (AMD EPYC).", "Its runs, timed or not, include those on the perfect crystal, and any on an element, but not those behind its hull of competing phases."]}}